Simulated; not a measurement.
{"formula": "Sr6Cu3P5", "space_group": "P4_2mc", "property": "spin–orbit splittings at the band edges", "method": {"name": "r²SCAN with spin–orbit coupling", "program": "dft", "known_error": "In our tests on 11 semiconductors with no atom heavier than tellurium, r²SCAN's split-off energies were typically 5% under the measured ones (in Carrier and Wei, arXiv:cond-mat/0403409), while its gaps are usually too narrow, and its spin splittings have had only one test against measurement (Sakano et al., arXiv:1205.3005)."}, "notes": ["The bands, and so the gap, were made self-consistent with spin–orbit coupling, with no atom moved.", "The remaining notes are on the crystal's structure and ground state.", "The gap in r²SCAN+rVV10 is typically 20 to 30% too narrow, by our tests."], "structure": {"cell": {"a": 9.901, "c": 8.265}, "sites": [["Sr", "2a", 0, 0, 0], ["Sr", "2c", 0, 0.5, 0.0589], ["Sr", "8f", 0.258, 0.3073, 0.7145], ["Cu", "2b", 0.5, 0.5, 0.4821], ["Cu", "4d", 0.3687, 0, 0.9416], ["P", "2c", 0, 0.5, 0.6563], ["P", "4d", 0.2212, 0, 0.746], ["P", "4e", 0.2852, 0.5, 0.9964]], "relaxed_in": "r²SCAN+rVV10", "starting_structure": "a calculated one from the Alexandria database"}, "values": {"r²SCAN_gap_without_the_coupling_eV": 1.27, "r²SCAN_gap_with_the_coupling_eV": 1.27, "valence_top_at": "X", "conduction_bottom_at": "Γ", "valence_spin_splitting_meV": 0, "valence_spin_splitting_coefficient_α_eV_Å": "under 0.05", "conduction_spin_splitting_meV": 0, "conduction_spin_splitting_coefficient_α_eV_Å": "under 0.05"}, "ground_state": {"method": "r²SCAN+rVV10", "program": "dft", "energy_above_hull_meV_per_atom": 123, "magnetic_order": "none"}, "notes_on_the_results": {"notes": ["Without the coupling, neither edge is a threefold level that lies clear of the other bands, so no split-off energy is given.", "Spins at the valence edge: the band's two branches lie within 1 meV of each other. Near X they have no splitting that is linear in k, or one with a coefficient under 0.05 eV Å. The fit gives about 0.047, which is too small to be resolved here.", "Spins at the conduction edge: the band's two branches lie within 1 meV of each other. Near Γ they have no splitting that is linear in k, or one with a coefficient under 0.05 eV Å."]}, "run_times": {"this_property": ["r²SCAN single point, 2 runs (28 atoms): 26 s (3×3×3 k-mesh) and 2.2 min (54 k-points) on 4 vCPUs.", "r²SCAN single point with band energies, 2 runs (28 atoms, 3×3×3 k-mesh): 19 s (bands at 17 k-points) and 30 s (bands at 32 k-points) on 16 vCPUs (AMD EPYC).", "r²SCAN+SOC single point with band energies (28 atoms, 3×3×3 k-mesh, with a search for the band edges over many further k-points): 2.7 min on 16 vCPUs (AMD EPYC).", "Together these used 67 vCPU-minutes."]}}